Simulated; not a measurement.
{"material": "amorphous SiO₂/largely crystalline HfO₂ with an oxide layer of Nb, at 3.6×10¹⁴ cations/cm²", "family": "thinner and thicker dipole layers between amorphous silica and largely crystalline hafnia", "design": {"dopant": "Nb", "codopant": null, "share": 50, "cations": 4}, "added_cations_1e14_per_cm2": {"Nb": 3.63}, "method": "Learned potentials made this structure. NEP89 quenched the two films, and PET-MAD relaxed them, and then, with every mass set to 25 u, melted the middle of the stack at 5000 K, held it at 3200 K for 4.5 ps, cooled it to 1400 K in 9 ps and then to 100 K, and relaxed it. r²SCAN at 500 eV (PAW, Γ point, dipole correction) then relaxed it for up to 12 steps, towards 0.12 eV/Å. Atoms tagged 0 stayed where the potentials put them, and those tagged 2 moved as one body. The undoped stacks' and crystalline oxides' values were calculated beforehand in the DFT code, with the same PAW files. A threshold shift is the vacuum step of a blank, which is the same stack with a layer of HfO₂, less this stack's. The blank's layer has as many cations as this one. What HSE06 adds to the blank is taken from a blank with eight. No cell was tested for whether bonds still join the silica to the hafnia.", "check_against_measurements": "At this dose the method failed its check. With La, Al and Y, mean shifts from the blank were 0.165 V off, where predicting no shift gives 0.166, though the three came out in the measured order. From the stack with no layer, which wasn't the check's zero, they were 0.05 V off. The measured values were interpolated or scaled from other doses, and the other elements and quantities are unchecked at this one. No measured shift was compared for Nb.", "limits": "There is no silicon channel, gate metal or fixed charge, and the layer was put at the interface by hand. The potentials have no explicit long-range electrostatics. PET-MAD's energies favour large dipoles more than r²SCAN's do, so it probably exaggerates differences between layers. The slab's free faces can set its gap. The melt's height is fixed by an assumed volume for each oxide, which the added thickness mostly repeats.", "note": "This is one small glass. Its step scatters from glass to glass by 0.6 to 1.2 V, depending on the layer, so only the mean of many is a prediction. A state's shares are as the DFT code divides it among the atoms, and another division would give other shares.", "zero_of_the_shifts": "The blank only adds HfO₂ to HfO₂, which should shift nothing, yet its vacuum step lies 0.21 ± 0.05 V from that of the stack with no layer, for an unknown cause. So the zero of these shifts is unsure by about that much, and those from the blank were mostly more negative than the measured ones.", "threshold_shift_of_all_cells_V": {"mean": -0.245, "standard_error": 0.067, "cells": 128, "mean_from_the_stack_with_no_layer": -0.032}, "r2SCAN": {"vacuum_step_hafnia_less_silica_eV": -1.908, "slab_gap_eV": 3.433, "highest_filled_state_shares": {"Si": 0.0, "O": 0.95, "Hf": 0.05, "Nb": 0.0}, "lowest_empty_state_shares": {"Si": 0.01, "O": 0.31, "Hf": 0.07, "Nb": 0.61}, "threshold_shift_V": 0.083, "largest_force_left_eV_per_angstrom": 0.109, "dopants": {"Nb": {"effective_coordination_number": 5.02, "oxygen_bond_angstrom": 1.939, "share_of_its_oxygens_on_Si": 0.2, "share_of_its_oxygens_on_Hf": 0.75}}, "Si_O_Si_bridges": 45, "oxygens_on_one_Si": 6, "O_O_bonds": 0}, "structure_from_the_learned_potentials": {"cell_angstrom": [10.5, 10.5, 28.0], "elements": "Si O Si O O O O O O Si O O Si O O O Si O O O Si O O O Si O O O O O Si O Si Si Si Si Si Si O O O O O Si Si O O O Si O O Si O Si Si O O Si O Si O O O O Si O O O O O Si O O Hf O O O O O O O O Hf Hf O Hf O O Hf O O O O O O O O O Hf Hf Hf Hf Hf Hf Hf O Hf O O O O O Hf Hf Hf Hf O O O Hf O O O Hf O O O Hf O O O O O Hf Hf O O O O Hf O Hf O O O Nb O Nb O Nb O O Nb O O O O O", "tags": "00101001100001000111111100000101000011100011011011010110011001000110111021122122111211212121211222121211122111121121221122221122221212211212122111111111111111", "positions_angstrom": [[4.132, 8.754, 5.868], [2.688, 8.373, 5.167], [10.404, 8.742, 12.61], [7.721, 10.191, 6.23], [8.928, 8.252, 12.11], [3.812, 10.216, 6.476], [1.936, 1.716, 5.987], [3.825, 3.262, 10.016], [3.007, 9.402, 11.73], [5.612, 3.394, 6.58], [0.353, 2.418, 8.077], [10.269, 0.332, 6.583], [8.254, 7.881, 8.404], [9.084, 2.728, 10.273], [8.756, 3.938, 7.839], [3.432, 5.638, 8.287], [9.342, 2.672, 8.67], [2.25, 1.215, 10.72], [1.69, 5.167, 12.458], [6.499, 3.228, 10.594], [4.144, 8.498, 11.042], [5.323, 5.38, 10.264], [7.229, 0.886, 11.261], [1.488, 6.223, 9.97], [0.407, 1.832, 6.538], [3.043, 1.366, 8.256], [9.001, 9.326, 8.387], [4.945, 4.82, 6.157], [0.233, 7.231, 5.488], [0.967, 7.613, 12.132], [9.237, 6.753, 5.927], [3.514, 7.968, 9.637], [8.638, 3.799, 6.212], [2.546, 6.866, 8.912], [3.883, 5.871, 6.732], [1.753, 7.31, 6.014], [0.83, 6.165, 11.459], [5.653, 0.475, 11.27], [4.865, 0.941, 9.937], [9.83, 2.774, 5.711], [2.514, 5.866, 5.836], [5.71, 3.415, 8.185], [3.363, 6.788, 14.371], [1.985, 0.139, 11.906], [7.04, 8.724, 6.011], [4.875, 1.185, 12.519], [5.214, 3.07, 16.922], [8.46, 1.379, 8.192], [5.314, 3.855, 9.708], [7.97, 2.97, 12.696], [4.424, 7.41, 6.757], [8.417, 6.889, 11.374], [5.634, 8.903, 5.206], [5.486, 5.918, 11.808], [7.749, 2.436, 11.189], [9.16, 6.843, 7.55], [8.917, 5.226, 5.499], [3.453, 1.705, 9.756], [8.007, 7.284, 9.858], [3.354, 1.25, 6.688], [6.888, 8.104, 7.532], [9.716, 5.856, 11.372], [7.098, 3.296, 5.915], [4.581, 2.198, 6.176], [8.854, 0.055, 7.342], [4.401, 0.961, 15.048], [5.529, 9.365, 11.124], [1.863, 7.658, 7.634], [7.088, 6.233, 12.049], [4.55, 7.225, 11.912], [3.778, 1.528, 13.702], [8.114, 7.74, 5.264], [9.253, 1.482, 22.779], [5.043, 9.923, 19.08], [5.351, 4.827, 18.791], [6.444, 1.48, 22.829], [9.254, 4.985, 22.777], [8.375, 8.456, 19.138], [1.514, 3.231, 21.018], [4.009, 8.481, 22.78], [5.187, 6.754, 16.803], [2.089, 4.845, 15.575], [3.749, 7.981, 15.835], [0.048, 10.229, 22.406], [0.446, 10.126, 11.923], [4.192, 3.024, 18.733], [4.004, 1.487, 22.775], [0.031, 1.427, 18.391], [7.881, 1.482, 21.306], [4.149, 10.162, 17.339], [4.045, 6.73, 20.82], [6.87, 10.12, 17.674], [9.26, 8.483, 22.78], [7.121, 1.533, 15.239], [2.028, 8.969, 16.225], [4.001, 4.985, 22.781], [6.443, 4.98, 22.83], [4.039, 3.238, 20.82], [5.631, 1.077, 16.545], [5.298, 6.732, 22.406], [6.819, 4.539, 17.292], [2.632, 4.983, 21.304], [9.561, 3.244, 18.761], [9.176, 6.607, 18.665], [4.272, 6.567, 18.668], [6.764, 3.232, 21.016], [0.051, 6.732, 22.402], [8.443, 8.383, 16.225], [7.609, 6.399, 17.378], [0.32, 9.296, 18.219], [1.953, 1.082, 16.428], [9.29, 3.23, 20.822], [10.465, 8.737, 16.141], [0.214, 1.813, 16.283], [7.881, 4.982, 21.306], [2.085, 10.333, 17.979], [9.293, 10.23, 20.822], [1.194, 4.982, 22.827], [2.789, 6.749, 17.28], [9.02, 10.395, 18.498], [1.194, 1.481, 22.833], [6.45, 8.483, 22.832], [6.767, 10.231, 21.014], [5.293, 3.232, 22.404], [0.567, 3.585, 17.221], [9.595, 0.134, 16.426], [6.769, 6.733, 21.019], [5.301, 10.23, 22.404], [1.517, 10.232, 21.018], [4.044, 10.228, 20.823], [8.191, 1.562, 19.271], [9.294, 6.733, 20.82], [3.358, 3.091, 13.868], [2.636, 8.483, 21.306], [2.63, 1.482, 21.307], [2.782, 1.496, 19.152], [2.777, 4.826, 18.911], [1.52, 6.734, 21.012], [3.141, 8.704, 19.183], [0.044, 3.23, 22.406], [5.636, 8.857, 15.588], [7.885, 8.482, 21.307], [1.2, 8.48, 22.829], [0.125, 5.161, 18.966], [5.741, 8.065, 18.821], [8.001, 3.008, 14.592], [10.459, 8.853, 14.196], [3.0, 4.971, 13.833], [2.359, 0.809, 13.328], [6.763, 8.206, 16.942], [8.349, 3.233, 17.146], [8.098, 4.855, 19.18], [1.42, 5.332, 17.391], [7.114, 4.499, 15.243], [5.412, 1.437, 18.808], [4.776, 4.974, 12.922], [0.063, 6.74, 17.026], [9.833, 2.787, 14.753]]}, "structure_after_r2SCAN": {"cell_angstrom": [10.5, 10.5, 28.0], "elements": "Si O Si O O O O O O Si O O Si O O O Si O O O Si O O O Si O O O O O Si O Si Si Si Si Si Si O O O O O Si Si O O O Si O O Si O Si Si O O Si O Si O O O O Si O O O O O Si O O Hf O O O O O O O O Hf Hf O Hf O O Hf O O O O O O O O O Hf Hf Hf Hf Hf Hf Hf O Hf O O O O O Hf Hf Hf Hf O O O Hf O O O Hf O O O Hf O O O O O Hf Hf O O O O Hf O Hf O O O Nb O Nb O Nb O O Nb O O O O O", "tags": "00101001100001000111111100000101000011100011011011010110011001000110111021122122111211212121211222121211122111121121221122221122221212211212122111111111111111", "positions_angstrom": [[4.132, 8.754, 5.868], [2.688, 8.373, 5.167], [10.596, 8.651, 12.577], [7.721, 10.191, 6.23], [9.096, 8.192, 12.127], [3.812, 10.216, 6.476], [1.936, 1.716, 5.987], [3.912, 3.232, 10.059], [3.158, 9.344, 11.757], [5.612, 3.394, 6.58], [0.353, 2.418, 8.077], [10.269, 0.332, 6.583], [8.254, 7.881, 8.404], [9.148, 2.727, 10.269], [8.756, 3.938, 7.839], [3.432, 5.638, 8.287], [9.342, 2.672, 8.67], [2.385, 1.165, 10.757], [1.817, 5.054, 12.397], [6.572, 3.184, 10.632], [4.239, 8.434, 11.003], [5.482, 5.373, 10.175], [7.341, 0.794, 11.107], [1.506, 6.142, 9.919], [0.407, 1.832, 6.538], [3.043, 1.366, 8.256], [9.001, 9.326, 8.387], [4.945, 4.82, 6.157], [0.233, 7.231, 5.488], [1.132, 7.526, 12.051], [9.237, 6.753, 5.927], [3.525, 7.941, 9.635], [8.638, 3.799, 6.212], [2.546, 6.866, 8.912], [3.883, 5.871, 6.732], [1.753, 7.31, 6.014], [0.93, 6.064, 11.43], [5.769, 0.384, 11.135], [4.947, 0.911, 9.847], [9.83, 2.774, 5.711], [2.514, 5.866, 5.836], [5.71, 3.415, 8.185], [3.644, 6.556, 14.332], [2.142, 0.08, 11.934], [7.04, 8.724, 6.011], [5.033, 1.049, 12.428], [5.664, 2.725, 16.84], [8.46, 1.379, 8.192], [5.399, 3.818, 9.72], [8.147, 2.735, 12.697], [4.424, 7.41, 6.757], [8.541, 6.856, 11.369], [5.634, 8.903, 5.206], [5.631, 5.879, 11.727], [7.831, 2.35, 11.162], [9.16, 6.843, 7.55], [8.917, 5.226, 5.499], [3.531, 1.684, 9.741], [8.09, 7.288, 9.875], [3.354, 1.25, 6.688], [6.888, 8.104, 7.532], [9.809, 5.792, 11.38], [7.098, 3.296, 5.915], [4.581, 2.198, 6.176], [8.854, 0.055, 7.342], [4.74, 0.768, 14.961], [5.632, 9.282, 10.955], [1.863, 7.658, 7.634], [7.209, 6.206, 12.042], [4.676, 7.168, 11.869], [4.022, 1.375, 13.676], [8.114, 7.74, 5.264], [9.747, 1.114, 22.698], [5.469, 9.573, 18.962], [5.803, 4.479, 18.706], [6.938, 1.111, 22.748], [9.748, 4.616, 22.695], [8.809, 8.1, 19.069], [2.008, 2.862, 20.936], [4.503, 8.112, 22.699], [5.587, 6.449, 16.708], [2.33, 4.643, 15.469], [4.145, 7.711, 15.791], [0.542, 9.86, 22.324], [0.602, 10.068, 11.942], [4.643, 2.683, 18.642], [4.498, 1.118, 22.694], [0.486, 1.053, 18.323], [8.375, 1.113, 21.225], [4.555, 9.768, 17.214], [4.539, 6.362, 20.739], [7.279, 9.753, 17.583], [9.754, 8.114, 22.698], [7.544, 1.176, 15.181], [2.403, 8.636, 16.162], [4.495, 4.616, 22.699], [6.937, 4.612, 22.749], [4.533, 2.869, 20.739], [6.025, 0.725, 16.42], [5.792, 6.363, 22.324], [7.289, 4.159, 17.241], [3.126, 4.614, 21.223], [10.043, 2.887, 18.682], [9.599, 6.266, 18.575], [4.72, 6.214, 18.579], [7.258, 2.863, 20.935], [0.545, 6.363, 22.32], [8.852, 7.992, 16.139], [8.001, 6.04, 17.336], [0.728, 8.928, 18.155], [2.35, 0.72, 16.359], [9.784, 2.862, 20.741], [10.859, 8.404, 16.069], [0.628, 1.474, 16.196], [8.375, 4.613, 21.224], [2.476, 9.987, 17.92], [9.787, 9.861, 20.74], [1.688, 4.613, 22.746], [3.206, 6.417, 17.231], [9.442, 10.043, 18.422], [1.688, 1.112, 22.752], [6.944, 8.114, 22.75], [7.261, 9.862, 20.932], [5.787, 2.863, 22.322], [1.063, 3.205, 17.183], [9.997, -0.208, 16.384], [7.263, 6.364, 20.938], [5.795, 9.861, 22.323], [2.011, 9.863, 20.936], [4.538, 9.86, 20.742], [8.643, 1.217, 19.186], [9.788, 6.364, 20.738], [3.642, 2.945, 13.85], [3.13, 8.114, 21.225], [3.124, 1.113, 21.225], [3.261, 1.118, 19.076], [3.234, 4.469, 18.83], [2.014, 6.365, 20.93], [3.579, 8.352, 19.102], [0.538, 2.862, 22.325], [6.065, 8.539, 15.468], [8.379, 8.113, 21.226], [1.694, 8.111, 22.748], [0.563, 4.827, 18.882], [6.179, 7.716, 18.737], [8.408, 2.678, 14.561], [10.758, 8.688, 14.156], [3.206, 4.8, 13.702], [2.556, 0.711, 13.367], [7.163, 7.853, 16.833], [8.846, 2.868, 17.042], [8.566, 4.472, 19.098], [1.832, 5.01, 17.316], [7.551, 4.186, 15.215], [5.85, 1.078, 18.668], [4.926, 4.841, 12.752], [0.461, 6.405, 16.951], [10.242, 2.423, 14.633]]}, "run_times": ["melt and quench of 2 cells with the learned potential PET-MAD, 64 runs (158 atoms): 1,985 to 5,702 s each on 4 vCPUs (AMD EPYC, Intel Xeon).", "r²SCAN relaxation, 128 runs (158 atoms): 85 to 743 s each on 16 vCPUs (AMD EPYC, Intel Xeon).", "HSE06 single point, 4 runs (158 atoms): 402 to 542 s each on 16 vCPUs (AMD EPYC)."]}